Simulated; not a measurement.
{"formula": "YCoIn2", "space_group": "Cmcm", "property": "plasma frequency and Fermi velocity", "method": {"name": "r²SCAN", "program": "The DFT code and BoltzTraP2 26.3.1", "known_error": "In our tests on 28 metals, its plasma frequencies missed the measured ones by 13% in the median and were mostly too high, most of all in the magnets Fe and FeSn, at 1.7 and 2.6 times the measured."}, "notes": ["BoltzTraP2 interpolated the bands from 1872 irreducible k-points. The sums over the Fermi surface are at 300 K, without spin–orbit coupling. The plasma frequency is Drude's, unscreened. All electrons are taken to have one mean free path λ, which isn't calculated. Correlations that make electrons heavier are left out.", "These are the figures of the magnetic order that is given, and can change much with that order.", "The remaining notes are on the crystal's structure and ground state.", "r²SCAN puts the magnetic metals Cr, Fe and Co too low in energy beside many of their compounds, so one that has been made can seem unstable, most of all where that element is among its competing phases.", "r²SCAN can give a metal moments that are too large, or that the real one lacks, and can choose the wrong order."], "values": {"plasma_frequency_eV": 2.96, "rms_fermi_velocity_1e5_m_per_s": 3.41, "resistivity_times_mean_free_path_1e-16_ohm_m2": 21.1, "lowest_plasma_frequency_eV": 2.03, "highest_plasma_frequency_eV": 4.08, "resistivity_times_mean_free_path_along_best_axis_1e-16_ohm_m2": 11.7, "resistivity_times_mean_free_path_along_worst_axis_1e-16_ohm_m2": 40.4}, "structure": {"cell": {"a": 4.195, "b": 10.739, "c": 7.507}, "sites": [["Y", "4c", 0, 0.0687, 0.25], ["Co", "4c", 0, 0.7834, 0.25], ["In", "8f", 0, 0.3571, 0.0507]], "relaxed_in": "r²SCAN", "starting_structure": "a calculated one from the Alexandria database"}, "ground_state": {"method": "r²SCAN", "program": "dft", "energy_above_hull_meV_per_atom": 110, "magnetic_order": "antiferromagnetic"}, "notes_on_the_results": {"notes": ["The plasma frequency is 4.08 eV along a, 2.34 along c and 2.03 along b, with a root mean square of 2.96. On their own k-mesh, these sums have 0.61 states per eV and atom at the Fermi level.", "The resistivity times λ is 11.7 × 10⁻¹⁶ Ω m² along a, 31.6 along c and 40.4 along b, with a harmonic mean of 21.1."]}, "run_times": {"this_property": ["r²SCAN single point with band energies, 13 runs (16 atoms, 270 k-points, spin-polarised): from 23 s (bands at 54 k-points) to 87 s (bands at 468 k-points) on 16 vCPUs (AMD EPYC), summing to 14 min.", "BoltzTraP2, band interpolation and Boltzmann transport, 5 runs (16 atoms, 18 bands): from 3 s (54 irreducible k-points) to 21 s (1,872 irreducible k-points) on 4 vCPUs (Intel Xeon), summing to 38 s.", "Together these used 3.8 vCPU-hours."]}}